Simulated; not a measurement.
{"reaction": "[Fe(H₂O)₆]³⁺ + Br⁻ ⇌ [FeBr(H₂O)₅]²⁺ + H₂O", "what": "Binding of Br⁻, to give Fe(III) with 1 × bromide, at a net charge of +2", "ligand": {"name": "bromide", "as_a_neutral_molecule": "HBr", "SMILES_without_its_movable_protons,_and_with_its_donors_numbered": "[Br-:1]"}, "about": "An equilibrium in water at 25 °C and infinite dilution, of the sort that decides what wet etches, cleans and polishes dissolve and keep in solution. A complex here has one central atom, and is given in its lowest form found, with whatever number of bound waters that has. Ions and ligands are crossed to fill series, so many of these species would really precipitate, polymerise or react further, or form too slowly to be seen, and none of that is considered.", "series": ["Binding of Br⁻, to give M(III) with 1 × bromide, at a net charge of +2", "Binding of L, with a charge of −1, to give Fe(III) with 1 × L, at a net charge of +2", "Binding of Br⁻, to give Fe(III) with n × bromide, at a net charge of +3 − n"], "method": {"solvent": "There are two models of the water, both inside a continuum. The fuller one gives each solute 12 explicit outer waters, beyond any that are bound to its centre. The other has no outer waters. The continuum has no hydrogen bonds, and hydrates small or highly charged ions too weakly, so without outer waters a reaction that neutralises charge is often too favourable by many powers of ten.", "structures": "The learned potential OrbMol-v2, with a cheap continuum and corrections from DFT, searched the number of bound waters, the donors, the protons' places, the shape and the conformation. The lowest forms were then relaxed in B3LYP-D4 by PySCF, in C-PCM water with SMD's radii, with def2-SVP on H to F, def2-TZVP on heavier atoms (less the main groups' f functions), and diffuse functions on N, chalcogens and halogens. They were ranked by their free energy in ωB97M-V, the main method, less 8 kJ/mol for each bound water, which is our estimate of its gain from outer waters. The lowest was given outer waters, as were any close second and any likely form with one or two more bound waters, which may last only among outer ones. The lowest of those was then taken, by that method and the potential's vibrations, or by DFT's own where those were in doubt. It's used in every method. The model with no outer waters uses the form from which that cluster was begun, which needn't be its own lowest. Except under its clusters, a species is described below as it is with no outer waters.", "outer_waters": "The learned potential searched about 250 arrangements of the outer waters on that form, and B3LYP-D4 relaxed the whole of the likeliest cluster in which the solute keeps its protons and ligands. Its vibrations are from one-sided differences of DFT's forces, less the potential's estimate of their anharmonic error. A solute X has the chemical potential of X(H₂O)₁₂, less that of (H₂O)₁₂ at a twelfth of the liquid's concentration. One minimum so stands for the liquid's many arrangements. Bound waters may come off as it relaxes, which leaves more than 12 outer ones, and those further ones are subtracted at water's own chemical potential. The solute's conformation isn't searched again among the waters, so it may keep an inner hydrogen bond that they would really open. A free ligand, or an ion with only water's ligands, usually has the mean of two or three independent searches. Any CCSD(T) value with outer waters is ωB97M-V's, plus what CCSD(T) changes in the reaction without them, in which each proton is for this counted as H₃O⁺ less H₂O. There is none if a species has another form among the waters.", "free_energies": "All methods share the terms for nuclear motion: a rigid rotor with B3LYP-D4's unscaled harmonic vibrations, from differences of its forces, with Grimme's free-rotor entropy for modes under about 100 cm⁻¹. Small imaginary wavenumbers, which waters' nearly free turns often give, count as real. The terms include the spin's multiplicity and the symmetry number, which for a complex and its clusters is that of its donors on the nearest ideal polyhedron, halved if it's chiral and its ligand isn't. A linear complex has the whole molecule's, if that is larger. Other forms, conformers and orbital degeneracy aren't counted. Solutes are at 1 mol/L, and water is the pure liquid.", "stand_ins": "So it searched again, with a closed-shell element standing in for the centre, for the forms of [FeBr(H₂O)₅]²⁺. DFT relaxed both results with the real element, and the second was taken if it was clearly lower or a new form.", "energies": "Final energies are single points by PySCF, in the def2-TZVPD basis with density fitting, in SMD's continuum of water at 25 °C, with SMD18's radii for Br and I and at least 2 Å for each metal. Elements past Kr have def2's scalar-relativistic core potentials, and there is no other relativity, no spin–orbit coupling and no counterpoise correction. The second continuum is C-PCM, with 1.2 times the van der Waals radii (1.32 Å for H, and at least 2.4 Å for metals) and no surface tensions. The values in a vacuum are on the same structures. There most ions with two or more negative charges don't bind their last electrons, which only the basis holds in. Open shells are unrestricted. Several fillings of the centre's open shell were tried where its levels lie close.", "water": "With outer waters, a water molecule's chemical potential is the step from (H₂O)₁₂ to (H₂O)₁₃, by the means of about 16 searches of each. Without them, it's that of one molecule in the continuum, at 55.34 mol/L.", "properties": "Charges, spins and Wiberg's bond orders are of ωB97M-V's orbitals in SMD, in intrinsic atomic orbitals that are built on the free atoms' Hartree–Fock orbitals. The frontier levels are that calculation's too, where the lowest empty one is often a diffuse state, and the dipole is about the centre of mass.", "tests": "Of 464 species that were searched again with twice the starts, 13 came out over 14 kJ/mol lower with outer waters, which is 2.5 powers of ten in a constant, and 13 as much higher. The largest fall was 25 kJ/mol. Of 925 searches of outer waters on ions that had several, 1 ended over 25 kJ/mol above their middle one, or the lower of two. Such a stray is left out, but wouldn't be noticed in a complex with a ligand, which nearly always has only one. In 189 reactions with no outer waters, ωB97M-V/def2-QZVPPD was 2.9 kJ/mol from the main method on average (4.2% of their free energies' mean size). In 189 reactions with no outer waters, ωB97M-V by Psi4 was 0.9 kJ/mol from the main method on average (1.3% of their free energies' mean size).", "runs": "The runs below include those on rival forms, whose warnings needn't apply to the forms that are used."}, "results": [{"model": "with 12 outer waters", "equation": "[Fe(H₂O)₆]³⁺ + Br⁻ ⇌ [FeBr(H₂O)₅]²⁺ + H₂O", "known_error": "Against 553 binding constants that were measured, or follow from measured constants, ωB97M-V's values with 12 outer waters were 2.5 powers of ten off on average (50% of their mean size), with a mean error of +1.8. The other methods' average misses were: PBE0-D3(BJ) 3.3, r²SCAN-D4 2.9, CCSD(T) 2.5 (on 131). Between like-charged cases that differ only in the ion or the ligand, the 2741 changes were off by 67% of their measured mean size, and 92% of the 1754 of a power of ten or more had the right sign. Within one oxidation state, the 2708 changes were off by 67% of their measured mean size, and 92% of the 1736 of a power of ten or more had the right sign. The check of ωB97M-V, whose marks were 2 powers of ten, 50% and 85%, was missed. For the 270 with a ligand that we class, like this one, as binding by one donor, the mean error was +0.3, with a standard deviation of 1.9. For the 51 with this case's charges, the mean error was +0.3, with a standard deviation of 2.1. For the 19 with this ion, the mean error was +2.4, with a standard deviation of 4.2. For the 9 with this ligand, the mean error was −0.7, with a standard deviation of 1.3.", "scatter": "Independent searches of one solute's outer waters scatter by about 6 kJ/mol, which here is a standard deviation of about 1.3 in the value.", "log₁₀ K of binding": {"ωB97M-V": 0.0, "PBE0-D3(BJ)": 0.7, "r²SCAN-D4": 1.1}, "agreement": "The 3 methods agree in sign, and span 1.1. They share the structures and the model of the water, whose errors aren't in that spread."}, {"model": "with no outer waters", "equation": "[Fe(H₂O)₆]³⁺ + Br⁻ ⇌ [FeBr(H₂O)₅]²⁺ + H₂O", "known_error": "Against 553 binding constants that were measured, or follow from measured constants, ωB97M-V's values with no outer waters were 9.3 powers of ten off on average (185% of their mean size), with a mean error of +9.3. The other methods' average misses were: PBE0-D3(BJ) 10.0, r²SCAN-D4 10.1, LC-ωPBE-D3(BJ) 10.4, CCSD(T) 9.1 (on 188). Between like-charged cases that differ only in the ion or the ligand, the 2741 changes were off by 121% of their measured mean size, and 93% of the 1754 of a power of ten or more had the right sign. Within one oxidation state, the 2708 changes were off by 120% of their measured mean size, and 93% of the 1736 of a power of ten or more had the right sign. The check of ωB97M-V, whose marks were 2 powers of ten, 50% and 85%, was missed. For the 270 with a ligand that we class, like this one, as binding by one donor, the mean error was +6.9, with a standard deviation of 5.1. For the 51 with this case's charges, the mean error was +10.5, with a standard deviation of 5.4. For the 19 with this ion, the mean error was +18.2, with a standard deviation of 9.7. For the 9 with this ligand, the mean error was +8.0, with a standard deviation of 1.6.", "log₁₀ K of binding": {"ωB97M-V": 10.9, "PBE0-D3(BJ)": 12.7, "r²SCAN-D4": 13.8, "LC-ωPBE-D3(BJ)": 12.0}, "agreement": "The 4 methods agree in sign, and span 2.9, or 27% of ωB97M-V's value. They share the structures and the model of the water, whose errors aren't in that spread.", "in_another_continuum": {"ωB97M-V in C-PCM": 13.0}}], "free_energy's_parts_kJ_per_mol": {"ωB97M-V energy in a vacuum": -1269.7, "ωB97M-V SMD solvation": 1215.9, "B3LYP-D4 nuclear motion, with spin and symmetry": -8.2, "total with no outer waters": -62.0, "ωB97M-V change to the model with outer waters": 62.3, "total with 12 outer waters": 0.2}, "species": [{"species": "[Fe(H₂O)₆]³⁺", "spin": "sextet", "spins_tried": ["sextet"], "ωB97M-V_⟨S²⟩": 8.754, "coordination_number": 6, "shape": "octahedral", "bonds_to_the_centre": [{"donor": "H₂O", "B3LYP-D4_lengths_Å": [2.031, 2.032, 2.033, 2.034, 2.035, 2.036], "ωB97M-V_bond_orders": [0.27, 0.26, 0.27, 0.27, 0.27, 0.27]}], "ωB97M-V_charges_e": {"Fe": 2.03, "H₂O, on average": 0.16}, "ωB97M-V_spin_on_the_centre": 4.42, "most_positive_proton": {"on": "O", "ωB97M-V_charge_e": 0.46, "B3LYP-D4_bond_length_Å": 0.974}, "ωB97M-V_levels_eV": {"highest filled": -12.939, "lowest empty": -2.692}, "ωB97M-V_dipole_D": 3.85, "ωB97M-V_SMD_solvation_energy_kJ_per_mol": -1959.8, "B3LYP-D4_zero_point_energy_kJ_per_mol": 389.2, "symmetry_number": 24, "searched": {"relaxations by the learned potential": 264, "constitutions ranked by DFT": 7, "forms that DFT began to relax": 4}, "its_clusters_with_outer_waters": [{"hydrogen_bonds_given_to_the_outer_waters": 12, "hydrogen_bonds_taken_from_them": 2, "ωB97M-V_charge_on_them_e": 1.03, "B3LYP-D4_bonds_to_the_centre_Å": {"H₂O": [2.023, 2.024, 2.038, 2.044, 2.055, 2.057]}, "ωB97M-V_chemical_potential_less_that_with_no_outer_waters_kJ_per_mol": -102.1}, {"hydrogen_bonds_given_to_the_outer_waters": 12, "hydrogen_bonds_taken_from_them": 1, "ωB97M-V_charge_on_them_e": 1.04, "B3LYP-D4_bonds_to_the_centre_Å": {"H₂O": [2.01, 2.022, 2.025, 2.03, 2.066, 2.083]}, "ωB97M-V_chemical_potential_less_that_with_no_outer_waters_kJ_per_mol": -101.3}, {"hydrogen_bonds_given_to_the_outer_waters": 12, "hydrogen_bonds_taken_from_them": 1, "ωB97M-V_charge_on_them_e": 1.06, "B3LYP-D4_bonds_to_the_centre_Å": {"H₂O": [2.021, 2.022, 2.025, 2.046, 2.066, 2.074]}, "ωB97M-V_chemical_potential_less_that_with_no_outer_waters_kJ_per_mol": -102.6}]}, {"species": "Br⁻", "spin": "singlet", "ωB97M-V_most_negative_donor's_charge_e": -1.0, "ωB97M-V_levels_eV": {"highest filled": -8.432, "lowest empty": 1.622}, "ωB97M-V_dipole_D": 0.0, "ωB97M-V_SMD_solvation_energy_kJ_per_mol": -253.0, "B3LYP-D4_zero_point_energy_kJ_per_mol": 0.0, "symmetry_number": 1, "its_clusters_with_outer_waters": [{"hydrogen_bonds_given_to_the_outer_waters": 0, "hydrogen_bonds_taken_from_them": 4, "ωB97M-V_charge_on_them_e": -0.25, "ωB97M-V_chemical_potential_less_that_with_no_outer_waters_kJ_per_mol": -22.8}, {"hydrogen_bonds_given_to_the_outer_waters": 0, "hydrogen_bonds_taken_from_them": 5, "ωB97M-V_charge_on_them_e": -0.27, "ωB97M-V_chemical_potential_less_that_with_no_outer_waters_kJ_per_mol": -19.4}, {"hydrogen_bonds_given_to_the_outer_waters": 0, "hydrogen_bonds_taken_from_them": 4, "ωB97M-V_charge_on_them_e": -0.24, "ωB97M-V_chemical_potential_less_that_with_no_outer_waters_kJ_per_mol": -23.0}]}, {"species": "[FeBr(H₂O)₅]²⁺", "spin": "sextet", "spins_tried": ["sextet"], "ωB97M-V_⟨S²⟩": 8.757, "coordination_number": 6, "shape": "octahedral", "opposite_each_other": ["Br and H₂O", "H₂O and H₂O", "H₂O and H₂O"], "bonds_to_the_centre": [{"donor": "Br", "B3LYP-D4_lengths_Å": [2.383], "ωB97M-V_bond_orders": [0.69]}, {"donor": "H₂O", "B3LYP-D4_lengths_Å": [2.076, 2.077, 2.079, 2.082, 2.129], "ωB97M-V_bond_orders": [0.24, 0.23, 0.23, 0.23, 0.18]}], "ωB97M-V_charges_e": {"Fe": 1.86, "Br": -0.55, "H₂O, on average": 0.14}, "ωB97M-V_spin_on_the_centre": 4.31, "most_positive_proton": {"on": "O", "ωB97M-V_charge_e": 0.452, "B3LYP-D4_bond_length_Å": 0.973}, "ωB97M-V_levels_eV": {"highest filled": -10.642, "lowest empty": -2.44}, "ωB97M-V_dipole_D": 18.38, "ωB97M-V_SMD_solvation_energy_kJ_per_mol": -966.2, "B3LYP-D4_zero_point_energy_kJ_per_mol": 327.2, "symmetry_number": 4, "searched": {"relaxations by the learned potential": 396, "constitutions ranked by DFT": 13, "forms that DFT began to relax": 12}, "B3LYP-D4_harmonic_wavenumbers_cm⁻¹": "61 70 73 94 112 120 136 145 153 166 176 180 202 212 242 287 313 343 348 366 392 402 418 424 449 637 652 662 677 682 1571 1582 1589 1590 1594 3716 3718 3719 3721 3726 3794 3795 3796 3797 3802", "B3LYP-D4_atoms_Å": "Fe 0.000 0.000 0.000; Br -2.164 0.412 -0.908; O 0.992 0.909 -1.580; O 0.231 -1.896 -0.830; O 0.204 1.791 1.035; O -0.692 -0.785 1.794; O 1.931 -0.459 0.769; H 0.632 0.854 -2.482; H 1.945 0.725 -1.650; H -0.476 -2.292 -1.367; H 0.550 -2.597 -0.234; H 0.329 1.732 1.999; H 0.870 2.419 0.704; H -1.519 -1.298 1.817; H -0.040 -1.287 2.315; H 2.535 -0.979 0.210; H 2.449 0.292 1.106", "its_clusters_with_outer_waters": [{"hydrogen_bonds_given_to_the_outer_waters": 10, "hydrogen_bonds_taken_from_them": 1, "ωB97M-V_charge_on_them_e": 0.83, "B3LYP-D4_bonds_to_the_centre_Å": {"Br": [2.463], "H₂O": [2.031, 2.06, 2.075, 2.083, 2.103]}, "ωB97M-V_chemical_potential_less_that_with_no_outer_waters_kJ_per_mol": -70.5}], "the_first_cluster's_B3LYP-D4_atoms_Å": "Fe 0.000 0.000 0.000; Br -2.374 0.172 -0.636; O 0.744 0.566 -1.835; O 0.140 -1.966 -0.490; O 0.028 1.996 0.567; O -0.491 -0.585 1.938; O 2.009 -0.004 0.621; H 1.105 1.498 -1.864; H 1.456 -0.023 -2.210; H 0.184 -2.257 -1.449; H 0.754 -2.540 0.045; H -0.409 2.142 1.443; H 0.941 2.380 0.659; H -1.313 -1.148 2.026; H 0.230 -1.081 2.435; H 2.622 -0.680 0.238; H 2.302 0.157 1.554; O 1.689 3.077 -1.898; H 2.449 3.192 -2.489; H 2.022 3.301 -1.008; O -0.842 1.909 3.123; H -1.709 2.132 3.494; H -0.849 0.943 2.942; O 0.428 -2.819 5.622; H 1.026 -3.428 6.083; H 0.243 -2.122 6.272; O 1.706 2.834 3.575; H 0.749 2.594 3.548; H 1.830 3.381 4.366; O 2.591 -1.129 -2.804; H 3.263 -0.830 -3.434; H 3.072 -1.470 -2.011; O 1.398 -1.873 3.251; H 2.025 -1.130 3.402; H 1.098 -2.195 4.136; O 2.451 3.132 0.932; H 3.110 2.423 0.863; H 2.278 3.210 1.900; O 1.812 -3.387 1.049; H 1.709 -2.940 1.929; H 1.678 -4.335 1.196; O 2.889 0.416 3.150; H 3.853 0.485 3.214; H 2.530 1.300 3.415; O 3.583 -1.960 -0.410; H 3.101 -2.657 0.098; H 4.515 -2.019 -0.151; O 0.332 -2.633 -3.039; H 1.209 -2.200 -3.159; H 0.484 -3.578 -3.196; O -2.659 -2.091 2.272; H -2.476 -2.809 2.898; H -2.938 -2.539 1.457"}], "run_times": ["a search by a learned potential (OrbMol-v2, with a cheap continuum), with single points by B3LYP-D4 in C-PCM water in PySCF, 3 runs (3 to 22 atoms): 18 to 140 s each on 8 vCPUs (AMD EPYC, Intel Xeon).", "relaxation of the likeliest forms by B3LYP-D4 in C-PCM water, in PySCF, 3 runs (17 to 22 atoms): 422 to 904 s each on 8 vCPUs (AMD EPYC).", "a search by a learned potential (OrbMol-v2, with a cheap continuum), with single points and forces by B3LYP-D4 in C-PCM water in PySCF, 2 runs (20 to 22 atoms): 166 to 234 s each on 8 vCPUs (AMD EPYC).", "relaxation of the likeliest forms by B3LYP-D4 in C-PCM water, in PySCF (3 atoms): 17 s on 4 vCPUs (AMD EPYC).", "vibrations by B3LYP-D4 in C-PCM water, in PySCF (3 atoms): 5 s on 4 vCPUs (AMD EPYC).", "def2-TZVPD single points in PySCF, in four functionals in SMD water, and in ωB97M-V also in C-PCM and a vacuum, 9 runs (1 to 22 atoms): 11 to 1,044 s each on 4 vCPUs (AMD EPYC, Intel Xeon).", "vibrations by B3LYP-D4 in C-PCM water, in PySCF, 2 runs (17 to 19 atoms): 302 to 338 s each on 16 vCPUs (AMD EPYC).", "a search of outer waters by a learned potential (OrbMol-v2, with a cheap continuum), 7 runs (37 to 55 atoms): 426 to 1,110 s each on 32 vCPUs (AMD EPYC).", "relaxation with outer waters by B3LYP-D4 in C-PCM water, in PySCF, 7 runs (37 to 55 atoms): 309 to 1,444 s each on 16 vCPUs (AMD EPYC, Intel Xeon).", "vibrations with outer waters by B3LYP-D4 in C-PCM water, in PySCF, 15 runs (37 to 55 atoms): 790 to 2,470 s each on 32 vCPUs (AMD EPYC, Intel Xeon).", "def2-TZVPD single points in PySCF, in three functionals in SMD water, 4 runs (53 to 55 atoms): 1,292 to 1,897 s each on 16 vCPUs (AMD EPYC).", "single point by B3LYP-D4 in C-PCM water, in PySCF (1 atoms): 13 s on 4 vCPUs (AMD EPYC).", "def2-TZVPD single points in PySCF, in three functionals in SMD water, 3 runs (37 atoms): 606 to 923 s each on 8 vCPUs (AMD EPYC).", "a search by a learned potential (OrbMol-v2, with a cheap continuum and a closed-shell stand-in for the centre), with single points and forces by B3LYP-D4 in C-PCM water in PySCF (17 atoms): 258 s on 8 vCPUs (AMD EPYC)."]}